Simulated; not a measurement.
{"formula": "Li3TaO4", "space_group": "P2/c", "property": "Bader charges", "method": {"name": "r²SCAN, with Bader's analysis of the density", "program": "our DFT code", "known_error": "In our tests on over 100 crystals, our DFT code's and VASP's mean charges of an element differed by 0.01 e in the median, and by about 0.3 e at most, in perchlorates, where our DFT code's match a calculation with all the electrons."}, "notes": ["A Bader charge is not an oxidation state: in a salt it's usually smaller, and in an alloy it also counts how the atoms share the space.", "Our own script averages the atoms' charges, and gives any maximum of the density on a bond between two like atoms of a non-metal or metalloid to those atoms.", "The values leave out spin–orbit coupling.", "The remaining notes are on the crystal's structure and ground state.", "In a wide-gap oxide of Ti, V, Nb, Ta, Mo or W, the gap in r²SCAN is typically 0 to 15% below the measured edge of absorption, by our tests."], "values": {"mean_charges_e": {"Li": 0.9, "Ta": 2.93, "O": -1.41}, "mean_basin_volumes_Å3": {"Li": 3.0, "Ta": 9.0, "O": 14.1}}, "structure": {"cell": {"a": 6.007, "b": 5.984, "c": 12.772, "beta": 103.52}, "sites": [["Li", "2e", 0, 0.109, 0.25], ["Li", "2e", 0, 0.6668, 0.25], ["Li", "2f", 0.5, 0.6201, 0.25], ["Li", "4g", 0.125, 0.1252, 0.5828], ["Li", "4g", 0.1738, 0.3767, 0.0915], ["Li", "4g", 0.3248, 0.1249, 0.9245], ["Ta", "2f", 0.5, 0.0903, 0.25], ["Ta", "4g", 0.3008, 0.3773, 0.4164], ["O", "4g", 0.0928, 0.386, 0.9119], ["O", "4g", 0.0964, 0.1393, 0.4207], ["O", "4g", 0.2595, 0.1136, 0.7451], ["O", "4g", 0.2711, 0.3611, 0.2583], ["O", "4g", 0.4291, 0.3879, 0.5746], ["O", "4g", 0.4353, 0.1412, 0.0919]], "relaxed_in": "r²SCAN", "starting_structure": "a calculated one from the Materials Project"}, "ground_state": {"method": "r²SCAN", "program": "our DFT code", "energy_above_hull_meV_per_atom": 0, "magnetic_order": "none"}, "run_times": {"this_property": ["Our DFT code, r²SCAN single point with Bader charges (48 atoms, 96 k-points): 30 s on 16 vCPUs (Intel Xeon)."]}}